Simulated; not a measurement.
{"material": "amorphous SiO₂/largely crystalline HfO₂ with an oxide layer of B, at 10.9×10¹⁴ cations/cm²", "family": "thinner and thicker dipole layers between amorphous silica and largely crystalline hafnia", "design": {"dopant": "B", "codopant": null, "share": 50, "cations": 12}, "added_cations_1e14_per_cm2": {"B": 10.88}, "method": "Learned potentials made this structure. NEP89 quenched the two films, and PET-MAD relaxed them, and then, with every mass set to 25 u, melted the middle of the stack at 5000 K, held it at 3200 K for 4.5 ps, cooled it to 1400 K in 9 ps and then to 100 K, and relaxed it. r²SCAN at 500 eV (PAW, Γ point, dipole correction) then relaxed it for up to 12 steps, towards 0.12 eV/Å. Atoms tagged 0 stayed where the potentials put them, and those tagged 2 moved as one body. The undoped stacks' and crystalline oxides' values were calculated beforehand in the DFT code, with the same PAW files. A threshold shift is the vacuum step of a blank, which is the same stack with a layer of HfO₂, less this stack's. The blank's layer has as many cations as this one. What HSE06 adds to the blank is taken from a blank with eight. No cell was tested for whether bonds still join the silica to the hafnia.", "check_against_measurements": "At this dose the method failed its check. With La, Al and Y, mean shifts from the blank were 0.37 V off, where predicting no shift gives 0.29, though the three came out in the measured order. From the stack with no layer, which wasn't the check's zero, they were 0.20 V off. The measured values were interpolated or scaled from other doses, and the other elements and quantities are unchecked at this one. No measured shift was compared for B.", "limits": "There is no silicon channel, gate metal or fixed charge, and the layer was put at the interface by hand. The potentials have no explicit long-range electrostatics. PET-MAD's energies favour large dipoles more than r²SCAN's do, so it probably exaggerates differences between layers. The slab's free faces can set its gap. The melt's height is fixed by an assumed volume for each oxide, which the added thickness mostly repeats.", "note": "This is one small glass. Its step scatters from glass to glass by 0.6 to 1.2 V, depending on the layer, so only the mean of many is a prediction. A state's shares are as the DFT code divides it among the atoms, and another division would give other shares.", "zero_of_the_shifts": "The blank only adds HfO₂ to HfO₂, which should shift nothing, yet its vacuum step lies 0.41 ± 0.05 V from that of the stack with no layer, for an unknown cause. So the zero of these shifts is unsure by about that much, and those from the blank were mostly more negative than the measured ones. This layer's mean shift is negative from the blank and positive from the stack with no layer, so the calculation doesn't show which way it moves a threshold.", "threshold_shift_of_all_cells_V": {"mean": -0.184, "standard_error": 0.105, "cells": 127, "mean_from_the_stack_with_no_layer": 0.22}, "r2SCAN": {"vacuum_step_hafnia_less_silica_eV": -1.97, "slab_gap_eV": 3.668, "highest_filled_state_shares": {"O": 0.94, "Si": 0.01, "Hf": 0.03, "B": 0.01}, "lowest_empty_state_shares": {"O": 0.42, "Si": 0.0, "Hf": 0.58, "B": 0.0}, "threshold_shift_V": 0.166, "largest_force_left_eV_per_angstrom": 0.105, "dopants": {"B": {"effective_coordination_number": 2.97, "oxygen_bond_angstrom": 1.37, "share_of_its_oxygens_on_Si": 0.17, "share_of_its_oxygens_on_Hf": 0.66}}, "Si_O_Si_bridges": 43, "oxygens_on_one_Si": 10, "O_O_bonds": 0}, "structure_from_the_learned_potentials": {"cell_angstrom": [10.5, 10.5, 30.0], "elements": "O O Si O O O O Si O O O Si O O O Si O Si Si O O O O O O O Si O Si Si O O O Si O O Si O Si O Si O O O O Si O O Si O Si O O O O Si O O Si O O Si Si O O Si Si O Si Si O O O O Hf O O O O O O O O O Hf Hf O Hf Hf O O Hf O Hf O O O Hf O Hf Hf O O O O O O Hf Hf O O O Hf Hf O O Hf O Hf O O Hf O O O Hf O O O O Hf Hf O Hf O O O Hf O O O O Hf Hf B O O O O O O O O O O O B B O B B O B O B B B B O O O O B B", "tags": "100010011000011001001011001001101010111110011001111100111000010011110011221211122212221211122112112121212221221112121211222212211112221121112121111111111111111111111111111111", "positions_angstrom": [[6.318, 9.014, 10.059], [10.329, 9.98, 5.648], [3.38, 1.358, 6.351], [6.757, 5.049, 8.545], [0.504, 9.502, 10.285], [6.169, 8.656, 5.848], [4.841, 9.188, 8.03], [3.467, 8.636, 12.01], [5.239, 5.12, 13.19], [3.032, 5.545, 5.423], [8.821, 7.913, 5.724], [7.364, 7.682, 6.392], [7.902, 3.769, 6.576], [8.322, 7.97, 10.915], [3.282, 2.01, 10.598], [0.332, 0.782, 6.467], [10.494, 8.426, 7.756], [4.241, 2.056, 9.33], [10.331, 9.633, 8.846], [9.469, 2.91, 8.572], [6.811, 3.438, 10.716], [4.723, 3.605, 9.172], [5.545, 5.737, 10.645], [5.323, 0.86, 9.58], [10.488, 4.592, 6.868], [1.016, 7.548, 5.457], [10.328, 3.433, 9.832], [3.54, 8.05, 6.086], [9.413, 3.357, 7.012], [5.279, 6.305, 12.119], [9.37, 3.863, 11.036], [0.295, 0.471, 8.07], [0.724, 2.214, 10.335], [10.304, 8.426, 6.126], [3.889, 7.088, 12.041], [1.853, 0.997, 6.031], [0.845, 9.704, 11.867], [6.377, 7.41, 12.577], [2.794, 3.128, 13.864], [8.105, 1.786, 12.203], [1.905, 2.004, 11.398], [9.912, 2.078, 6.144], [6.963, 6.157, 6.088], [3.126, 4.595, 14.521], [0.798, 4.658, 9.343], [3.625, 4.202, 6.189], [1.872, 6.428, 7.589], [1.878, 8.519, 12.194], [7.734, 8.562, 9.456], [3.824, 9.34, 10.566], [5.959, 4.445, 9.799], [1.646, 0.591, 12.094], [3.558, 1.579, 7.958], [3.666, 2.724, 5.5], [1.961, 2.335, 15.02], [5.004, 9.763, 9.54], [4.172, 2.334, 13.594], [4.324, 0.111, 5.884], [2.386, 6.914, 6.105], [5.187, 4.408, 6.557], [7.48, 7.823, 7.991], [7.646, 8.419, 12.36], [4.714, 9.126, 6.429], [2.556, 3.998, 7.413], [10.177, 9.637, 12.958], [8.026, 3.361, 11.774], [4.717, 4.97, 14.74], [1.916, 3.187, 12.507], [6.7, 4.818, 6.934], [1.29, 4.928, 7.824], [7.801, 4.434, 12.95], [8.729, 9.774, 9.096], [6.436, 5.645, 24.513], [1.186, 8.399, 22.752], [3.324, 3.144, 19.058], [1.178, 5.671, 22.561], [8.339, 8.044, 13.814], [1.286, 3.452, 19.487], [7.888, 4.74, 18.764], [4.69, 8.401, 22.74], [4.689, 0.426, 22.555], [6.437, 0.395, 24.508], [10.004, 5.082, 17.81], [2.934, 5.646, 24.506], [9.939, 9.519, 23.05], [8.184, 1.682, 24.145], [3.066, 4.431, 20.917], [8.185, 6.931, 24.142], [0.954, 1.993, 20.818], [4.917, 1.785, 19.093], [8.273, 8.441, 16.391], [4.686, 1.684, 24.139], [4.685, 3.15, 22.75], [4.594, 0.156, 20.269], [6.468, 4.526, 20.984], [9.936, 8.084, 24.577], [2.795, 1.49, 20.299], [8.225, 0.118, 20.241], [6.434, 8.086, 24.564], [4.86, 5.791, 20.381], [4.686, 6.936, 24.134], [7.416, 1.868, 19.905], [6.434, 2.836, 24.574], [6.612, 1.799, 16.82], [1.182, 3.147, 22.749], [9.933, 5.642, 24.513], [8.192, 8.396, 22.752], [6.79, 7.334, 15.286], [9.931, 4.266, 23.042], [9.933, 2.834, 24.57], [8.735, 2.977, 17.62], [0.83, 3.539, 16.674], [8.073, 5.786, 20.515], [2.933, 4.267, 23.042], [0.783, 8.158, 15.601], [2.939, 8.085, 24.563], [9.766, 9.116, 14.846], [9.939, 0.393, 24.521], [8.429, 1.943, 15.878], [9.686, 9.145, 20.879], [2.934, 2.835, 24.569], [2.939, 9.518, 23.038], [8.192, 0.42, 22.564], [4.687, 5.671, 22.557], [9.98, 4.427, 20.975], [1.184, 1.682, 24.141], [2.94, 0.394, 24.506], [7.957, 9.644, 18.482], [9.553, 0.399, 15.603], [6.376, 9.939, 20.926], [6.584, 2.921, 18.572], [6.436, 4.267, 23.044], [8.182, 3.142, 22.75], [1.183, 6.933, 24.141], [10.0, 6.862, 20.197], [8.85, 3.487, 14.812], [8.183, 5.67, 22.56], [1.238, 5.378, 20.301], [4.992, 4.336, 18.915], [4.373, 7.01, 18.447], [1.182, 0.424, 22.56], [10.001, 1.092, 20.085], [6.443, 9.519, 23.039], [5.267, 1.757, 15.142], [2.381, 8.255, 20.451], [0.947, 5.862, 16.124], [5.798, 8.923, 14.762], [4.092, 9.492, 13.218], [1.186, 8.459, 19.785], [5.411, 3.746, 15.537], [3.063, 9.37, 20.899], [5.044, 6.35, 15.491], [2.526, 7.413, 17.009], [7.355, 10.039, 12.477], [6.337, 8.051, 17.501], [2.978, 2.651, 17.153], [1.952, 2.846, 16.283], [8.141, 4.538, 14.28], [7.034, 1.202, 14.233], [7.491, 0.816, 12.94], [0.495, 4.827, 16.859], [2.467, 5.548, 18.523], [4.684, 9.62, 14.455], [6.508, 6.943, 20.247], [8.953, 4.25, 18.036], [10.426, 8.177, 20.277], [5.147, 8.207, 18.241], [7.572, 8.805, 17.526], [4.753, 9.365, 18.748], [7.776, 5.606, 15.008], [2.818, 6.987, 20.682], [4.27, 0.08, 15.334], [1.398, 7.149, 16.248], [3.089, 6.628, 17.96]]}, "structure_after_r2SCAN": {"cell_angstrom": [10.5, 10.5, 30.0], "elements": "O O Si O O O O Si O O O Si O O O Si O Si Si O O O O O O O Si O Si Si O O O Si O O Si O Si O Si O O O O Si O O Si O Si O O O O Si O O Si O O Si Si O O Si Si O Si Si O O O O Hf O O O O O O O O O Hf Hf O Hf Hf O O Hf O Hf O O O Hf O Hf Hf O O O O O O Hf Hf O O O Hf Hf O O Hf O Hf O O Hf O O O Hf O O O O Hf Hf O Hf O O O Hf O O O O Hf Hf B O O O O O O O O O O O B B O B B O B O B B B B O O O O B B", "tags": "100010011000011001001011001001101010111110011001111100111000010011110011221211122212221211122112112121212221221112121211222212211112221121112121111111111111111111111111111111", "positions_angstrom": [[6.34, 9.0, 10.063], [10.329, 9.98, 5.648], [3.38, 1.358, 6.351], [6.757, 5.049, 8.545], [0.546, 9.453, 10.264], [6.169, 8.656, 5.848], [4.841, 9.188, 8.03], [3.554, 8.613, 11.978], [5.197, 4.983, 13.1], [3.032, 5.545, 5.423], [8.821, 7.913, 5.724], [7.364, 7.682, 6.392], [7.902, 3.769, 6.576], [8.315, 7.809, 10.843], [3.321, 1.956, 10.581], [0.332, 0.782, 6.467], [10.494, 8.426, 7.756], [4.27, 2.043, 9.313], [10.331, 9.633, 8.846], [9.469, 2.91, 8.572], [6.85, 3.332, 10.629], [4.723, 3.605, 9.172], [5.644, 5.691, 10.64], [5.374, 0.862, 9.54], [10.488, 4.592, 6.868], [1.016, 7.548, 5.457], [10.348, 3.422, 9.82], [3.54, 8.05, 6.086], [9.413, 3.357, 7.012], [5.305, 6.219, 12.101], [9.395, 3.8, 11.054], [0.295, 0.471, 8.07], [0.76, 2.195, 10.276], [10.304, 8.426, 6.126], [3.961, 7.058, 11.965], [1.853, 0.997, 6.031], [0.904, 9.655, 11.839], [6.461, 7.242, 12.656], [2.871, 2.979, 13.78], [8.16, 1.585, 12.009], [1.927, 1.966, 11.344], [9.912, 2.078, 6.144], [6.963, 6.157, 6.088], [3.173, 4.405, 14.531], [0.799, 4.661, 9.345], [3.625, 4.202, 6.189], [1.872, 6.428, 7.589], [1.97, 8.508, 12.191], [7.742, 8.528, 9.447], [3.859, 9.36, 10.553], [5.995, 4.394, 9.784], [1.656, 0.566, 12.06], [3.558, 1.579, 7.958], [3.666, 2.724, 5.5], [2.076, 2.078, 14.88], [5.041, 9.767, 9.526], [4.268, 2.231, 13.472], [4.324, 0.111, 5.884], [2.386, 6.914, 6.105], [5.187, 4.408, 6.557], [7.48, 7.823, 7.991], [7.731, 8.25, 12.316], [4.714, 9.126, 6.429], [2.556, 3.998, 7.413], [10.24, 9.536, 12.928], [8.049, 3.186, 11.696], [4.761, 4.815, 14.671], [1.962, 3.141, 12.457], [6.7, 4.818, 6.934], [1.29, 4.928, 7.824], [7.736, 4.111, 12.963], [8.737, 9.758, 9.143], [6.608, 5.146, 24.364], [1.358, 7.9, 22.604], [3.503, 2.676, 18.921], [1.349, 5.172, 22.412], [8.491, 7.844, 13.709], [1.47, 2.996, 19.333], [8.022, 4.386, 18.614], [4.862, 7.902, 22.592], [4.86, -0.073, 22.407], [6.608, -0.104, 24.36], [10.169, 4.755, 17.751], [3.105, 5.148, 24.358], [10.11, 9.02, 22.901], [8.356, 1.183, 23.997], [3.237, 3.943, 20.764], [8.356, 6.432, 23.994], [1.129, 1.527, 20.656], [5.122, 1.37, 19.028], [8.422, 8.139, 16.249], [4.858, 1.185, 23.991], [4.856, 2.651, 22.602], [4.768, -0.307, 20.117], [6.633, 4.035, 20.816], [10.107, 7.585, 24.429], [2.949, 0.99, 20.118], [8.405, -0.325, 20.128], [6.605, 7.587, 24.416], [4.977, 5.343, 20.248], [4.857, 6.437, 23.986], [7.641, 1.422, 19.772], [6.605, 2.337, 24.425], [6.735, 1.614, 16.696], [1.353, 2.648, 22.601], [10.105, 5.143, 24.364], [8.364, 7.897, 22.604], [6.883, 7.13, 15.112], [10.103, 3.767, 22.894], [10.104, 2.335, 24.422], [8.956, 2.62, 17.537], [1.03, 3.299, 16.561], [8.197, 5.37, 20.39], [3.104, 3.768, 22.894], [0.955, 7.934, 15.502], [3.111, 7.586, 24.415], [9.91, 8.88, 14.787], [10.111, -0.106, 24.373], [8.559, 1.709, 15.762], [9.884, 8.681, 20.753], [3.105, 2.336, 24.421], [3.11, 9.019, 22.89], [8.363, -0.079, 22.416], [4.859, 5.172, 22.408], [10.156, 3.916, 20.832], [1.356, 1.183, 23.993], [3.112, -0.105, 24.358], [8.127, 9.181, 18.405], [9.659, 0.144, 15.57], [6.543, 9.475, 20.789], [6.764, 2.556, 18.525], [6.608, 3.768, 22.896], [8.354, 2.644, 22.601], [1.354, 6.434, 23.993], [10.125, 6.386, 20.119], [9.003, 3.3, 14.765], [8.355, 5.171, 22.412], [1.384, 4.912, 20.142], [5.121, 3.925, 18.774], [4.519, 6.599, 18.307], [1.353, -0.075, 22.412], [10.198, 0.606, 19.928], [6.614, 9.02, 22.89], [5.383, 1.646, 15.01], [2.574, 7.75, 20.341], [0.997, 5.638, 16.026], [5.915, 8.807, 14.798], [4.268, 9.391, 13.181], [1.37, 7.884, 19.673], [5.507, 3.608, 15.439], [3.236, 8.886, 20.754], [5.118, 6.208, 15.374], [2.675, 7.093, 16.895], [7.437, 9.855, 12.433], [6.523, 7.612, 17.39], [3.15, 2.321, 16.994], [2.107, 2.568, 16.151], [8.218, 4.301, 14.238], [7.155, 1.08, 14.1], [7.588, 0.652, 12.818], [0.642, 4.564, 16.758], [2.57, 5.205, 18.387], [4.823, 9.51, 14.44], [6.625, 6.499, 20.168], [9.125, 3.902, 17.931], [10.596, 7.683, 20.172], [5.318, 7.772, 18.095], [7.736, 8.393, 17.412], [4.929, 8.943, 18.582], [7.877, 5.399, 14.929], [3.04, 6.499, 20.602], [4.38, -0.005, 15.277], [1.528, 6.891, 16.141], [3.218, 6.27, 17.826]]}, "run_times": ["melt and quench of 2 cells with the learned potential PET-MAD, 64 runs (174 atoms): 2,327 to 4,877 s each on 4 vCPUs (AMD EPYC, Intel Xeon).", "r²SCAN relaxation, 128 runs (174 atoms): 106 to 581 s each on 16 vCPUs (AMD EPYC, Intel Xeon).", "HSE06 single point, 4 runs (174 atoms): 406 to 969 s each on 16 vCPUs (AMD EPYC, Intel Xeon)."]}